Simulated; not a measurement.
{"defect": "a vacancy of O", "place": "4.4 Å from the electrode's outer plane at interface 2, in the monoclinic HfO₂", "stack": "monoclinic HfO₂(010) between W(110) electrodes", "series": ["A vacancy of O (3-fold in the interior), in a stack of monoclinic HfO₂(010) between W(110) electrodes, by its depth"], "model": "The clean cell has 243 atoms and an area of 107 Å², with sides of 10.6 and 10.2 Å. It repeats the electrode and the oxide with no vacuum, so it's a shorted capacitor with two interfaces, whose outer planes of metal are 21.1 Å apart. The electrode is 5 atomic planes of bcc W(110). It's strained by +1.9% and −1.6% in the plane, to fit the oxide, which has r²SCAN's lattice. The oxide has its exact formula, with no further oxygen for the electrode. From interface 1 to 2, its planes of 8 cations have 8, 16, 16, 16, 16, 16, 16 and 8 O atoms before, between and after them. The learned potential PET-MAD annealed its faces from 2200 K, with springs that kept the electrode whole and the layers from mixing. r²SCAN took the lowest of 3 such stacks, tried 14 local disturbances on it (none of the last round lowered it by over 0.06 eV), and relaxed its atoms and period. It is one model, and a real interface has many structures.", "method": "Plane-wave PAW DFT, with waves that fade out about a cutoff of 510 eV and end at 561, a shifted 2×2×1 k-mesh and 0.2 eV of Gaussian smearing, extrapolated to none. The meta-GGA r²SCAN and the screened hybrid HSE06 each relaxed all the atoms, and the meta-GGA LAK is a single point on r²SCAN's structures. Each functional's last run had a search for lower electronic states, and a free spin unless a note says otherwise. A hybrid gives the oxide the widest gap of these, and is the least suited to the metal. The learned potential PET-MAD relaxed 9 starts at this site. r²SCAN relaxed 2 of the resulting forms and the unrelaxed site, and then the lowest with its ions moved as for a higher and a lower charge. HSE06 began from r²SCAN's lowest, from any near rival of another charge, from the unrelaxed site, and with those moves if a level lay near the Fermi level. Before r²SCAN's lowest form was chosen, another learned potential relaxed 64 distortions of the best so far, and r²SCAN relaxed 3 of the new forms that it gave. The lattice is the clean stack's. Every formation energy includes r²SCAN's step to a 4×4×1 mesh, which is −0.00 eV. The oxide's band edges are its bulk's in the same functional, lined up by the potential at its inner atoms. The cell is neutral, so any charge on the defect comes from the electrodes, whose Fermi level sets it. Every value is for this cell's 9.4 × 10¹³ defects per cm², with no correction to a lone defect. Inside the oxide that density favours smaller charges, lowers a positive defect's levels and raises a negative one's. No value has vibrations or temperature.", "known_errors": "Against 10 measured barriers for electrons, in stacks with stoichiometric interfaces, HSE06 was 1.34 eV off on average (42% of their size), mostly too low. That failed our check, as it did no better between like cases than predicting no change. Against 8 measured barriers for electrons, in stacks with oxidised interfaces, HSE06 was 0.80 eV off on average (25% of their size), mostly too low. That failed our check, as it did no better between like cases than predicting no change. A defect's shift of the barrier had the measured sign in 9 of 9 cases in HSE06, as a median over sites, though 7 of those medians were under 0.1 eV. No formation energy or size of a shift was checked. Where this model's barriers differ from a real gate's, a defect inside the oxide can take another charge there, and its energy differs by about its charge times that. In r²SCAN, doubling the cell's area (at one k-point) lowered the formation energies of charged defects inside the oxide by 0.07 to 0.21 eV in HfO₂ (four cases, averaging 3.5% of their mean size) and by 0.4 to 0.5 eV in SiO₂ (three, 23%). It moved two in amorphous Al₂O₃ by −0.1 and +0.7 eV, the second of which had rebuilt the small cell's glass, and two at an interface by up to 0.06 eV. A harder search, from other random starts, agreed within 0.02 eV in 22 of 23 sampled cases, and lowered one O vacancy in a glass by 1.4 eV (23%). Both used only PET-MAD. Further starts from another learned potential lowered 5 of 50 cases by over 0.1 eV, by a median of 0.4 eV (19%) and up to 4.8, and the method says whether this case had those. No search annealed, so a lower form can still be missed, above all in a glass.", "notes": ["The functionals give it different charges, as the electrode's gain shows, and so different shifts.", "It's only metastable here: a relaxation in which the vacancy hopped or its surroundings rebonded gave a lower formation energy, of about 6.24 eV in r²SCAN.", "The barrier's shift is this form's, and not the defect's in general. In r²SCAN another form is 0.04 eV higher, and at this cell's density shifts it by −0.22 eV instead of −0.43."], "conventions": "A formation energy exchanges atoms with O₂ molecules. Edges and peaks count from the Fermi level, and the near atoms' places from the defect, with z rising through the oxide from interface 1 to 2. The barrier runs from the Fermi level to the oxide's conduction edge, and HSE06's is for its own relaxed stack. The bands' shift fades towards a far electrode because the two are shorted. The barrier's shift follows that of the bands back to the nearer interface, and a positive one raises the electrode's effective work function. A peak is one in the density of Kohn–Sham states on the oxide's atoms near the defect, between −5 and +2.8 eV, and isn't a charge transition level. An orbital of both spins that lay wholly on those atoms would count as two states. The energy of moving this site's O atom elsewhere is the vacancy's formation energy plus that of the O in its new place, in a separate cell with r²SCAN's structure, so the two don't interact. A negative scavenging energy means that the electrode's interior would take it. An O that is added at the interface often takes another's site and pushes that one along it or into the oxide, so its energy depends on this model's structure.", "the_site_in_the_clean_stack_in_r²SCAN": [{"atom": "O215", "bonds_angstrom": ["Hf 2.07", "Hf 2.07", "Hf 2.18"], "bader_charge": -1.34}], "formation_energy_eV": {"HSE06": 6.15, "LAK": 6.53, "r²SCAN": 6.49}, "scavenging_energies_eV": {"between the electrode's inner atoms": {"HSE06": 6.8, "LAK": 7.32, "r²SCAN": 6.77}}, "moving_its_O_to_the_nearer_interface_eV": {"HSE06": 2.06, "LAK": 2.24, "r²SCAN": 2.06}, "electron_barrier_of_the_clean_interface_eV": {"HSE06": 1.82, "LAK": 1.6, "r²SCAN": 1.45}, "shift_of_that_barrier_eV": {"HSE06": -0.48, "LAK": -0.23, "r²SCAN": -0.43}, "agreement_of_the_functionals": {"formation_energy": "the same sign in all, with a spread of 0.38 eV, or 6% of its mean size", "shift_of_the_barrier": "the same sign in all, with a spread of 0.25 eV, or 66% of its mean size"}, "relaxed_structure": {"HSE06": {"bonds_angstrom": {"Hf231": {"O241": 2.04, "O239": 2.07, "O227": 2.1, "O220": 2.14, "O217": 2.14}, "Hf207": {"O219": 2.01, "O191": 2.03, "O192": 2.05, "O222": 2.11, "O202": 2.11, "O197": 2.12}, "Hf210": {"O226": 2.01, "O216": 2.06, "O202": 2.07, "O198": 2.12, "O220": 2.13, "O194": 2.21}}, "distances_across_the_vacancy_angstrom": {"Hf207–Hf210": {"now": 3.59, "clean": 3.29}, "Hf231–Hf210": {"now": 4.08, "clean": 3.52}, "Hf231–Hf207": {"now": 4.76, "clean": 3.96}}, "broken_bonds_angstrom": {"O220–Hf232": 2.89}, "largest_move_of_a_host_atom_angstrom": {"within 5 Å": 0.59, "beyond": 0.23}, "near_atoms_angstrom": {"O220": [0.31, 1.87, 0.38], "Hf207": [0.2, -1.96, -1.28], "Hf210": [1.95, 1.12, -0.74], "Hf231": [-1.24, 1.39, 1.78], "O202": [1.8, -0.68, -1.75], "O227": [-2.5, -0.02, 0.87], "O219": [-1.04, -2.51, 0.21], "O191": [-0.77, -0.72, -2.57], "O226": [2.66, 0.14, 0.87], "O194": [0.54, 1.89, -2.25], "O222": [1.5, -2.61, 0.24], "O237": [0.97, -1.67, 2.69], "O241": [-1.18, -0.14, 3.14], "O217": [-2.24, 2.59, 0.31], "Hf205": [-0.69, 3.22, -1.08], "O199": [-2.09, 1.84, -2.16], "Hf211": [-3.45, 0.92, -0.67], "O216": [3.22, 2.51, 0.09], "O197": [-1.21, -3.23, -2.25], "O192": [1.43, -3.24, -2.3], "O198": [3.19, 1.84, -2.29], "O239": [-3.03, 1.89, 2.69]}}, "r²SCAN": {"bonds_angstrom": {"Hf231": {"O241": 2.04, "O239": 2.07, "O227": 2.12, "O217": 2.15, "O220": 2.15}, "Hf207": {"O219": 2.01, "O191": 2.03, "O192": 2.05, "O222": 2.1, "O202": 2.12, "O197": 2.13}, "Hf210": {"O226": 2.01, "O216": 2.05, "O202": 2.07, "O198": 2.11, "O220": 2.15, "O194": 2.2}}, "distances_across_the_vacancy_angstrom": {"Hf207–Hf210": {"now": 3.59, "clean": 3.29}, "Hf231–Hf210": {"now": 4.08, "clean": 3.52}, "Hf231–Hf207": {"now": 4.78, "clean": 3.96}}, "largest_move_of_a_host_atom_angstrom": {"within 5 Å": 0.54, "beyond": 0.21}}, "r²SCAN's other form, which is the lowest in LAK": {"bonds_angstrom": {"Hf231": {"O241": 2.05, "O227": 2.1, "O239": 2.11, "O217": 2.12, "O220": 2.16}, "Hf207": {"O191": 2.03, "O219": 2.04, "O222": 2.12, "O192": 2.13, "O202": 2.14, "O197": 2.21}, "Hf210": {"O226": 2.02, "O202": 2.06, "O216": 2.1, "O198": 2.17, "O194": 2.19, "O220": 2.25}}, "distances_across_the_vacancy_angstrom": {"Hf207–Hf210": {"now": 3.41, "clean": 3.29}, "Hf231–Hf210": {"now": 3.86, "clean": 3.52}, "Hf231–Hf207": {"now": 4.45, "clean": 3.96}}, "largest_move_of_a_host_atom_angstrom": {"within 5 Å": 0.36, "beyond": 0.14}}}, "other_minima_without_the_electronic_search": {"HSE06": [{"eV_higher": 0.11, "spin_in_the_oxide_muB": 0.9}, {"eV_higher": 0.48}], "r²SCAN": [{"eV_higher": 0.04, "spin_in_the_oxide_muB": 0.9}, {"eV_higher": 0.46, "spin_in_the_oxide_muB": 0.8}, {"eV_higher": 0.82}]}, "electrons": {"HSE06": {"oxide_edges_nearest_the_defect_in_the_clean_stack_eV": {"valence": -3.91, "conduction": 1.77}, "those_edges_as_the_layer_of_defects_shifts_them_eV": {"valence": -4.13, "conduction": 1.56}, "peaks_that_it_adds_in_that_gap": [{"eV": 1.32, "state": "empty", "states_on_the_near_atoms": 1.5, "mostly_on": ["Hf207", "Hf210", "O220"]}], "bader_electrons_gained_by_the_electrode": 0.5, "bader_charges": {"Hf231": 2.46, "Hf207": 2.69, "Hf210": 2.74}, "their_changes_from_the_clean_stack": {"Hf231": -0.18, "Hf207": -0.07, "Hf210": -0.04}, "spin_on_the_near_atoms_muB": 0.0, "shift_of_the_oxide's_bands_eV_by_distance_from_that_interface": {"5 Å": -0.22, "8 Å": -0.3, "11 Å": -0.22, "14 Å": -0.15, "17 Å": -0.07}}, "LAK": {"oxide_edges_nearest_the_defect_in_the_clean_stack_eV": {"valence": -3.27, "conduction": 1.54}, "those_edges_as_the_layer_of_defects_shifts_them_eV": {"valence": -3.37, "conduction": 1.44}, "peaks_that_it_adds_in_that_gap": [{"eV": -0.68, "state": "filled", "states_on_the_near_atoms": 0.8, "mostly_on": ["Hf207", "Hf210", "Hf231"]}, {"eV": 0.83, "state": "empty", "states_on_the_near_atoms": 0.9, "mostly_on": ["Hf231", "Hf207", "Hf210"]}], "bader_electrons_gained_by_the_electrode": 0.24, "bader_charges": {"Hf231": 2.43, "Hf207": 2.44, "Hf210": 2.55}, "their_changes_from_the_clean_stack": {"Hf231": -0.2, "Hf207": -0.33, "Hf210": -0.23}, "spin_on_the_near_atoms_muB": 0.86, "shift_of_the_oxide's_bands_eV_by_distance_from_that_interface": {"5 Å": -0.11, "8 Å": -0.14, "11 Å": -0.1, "14 Å": -0.06, "17 Å": -0.03}}, "r²SCAN": {"oxide_edges_nearest_the_defect_in_the_clean_stack_eV": {"valence": -3.19, "conduction": 1.39}, "those_edges_as_the_layer_of_defects_shifts_them_eV": {"valence": -3.36, "conduction": 1.22}, "peaks_that_it_adds_in_that_gap": [{"eV": 0.9, "state": "empty", "states_on_the_near_atoms": 1.6, "mostly_on": ["Hf207", "Hf210", "Hf231", "O220"]}], "bader_electrons_gained_by_the_electrode": 0.47, "bader_charges": {"Hf231": 2.38, "Hf207": 2.65, "Hf210": 2.69}, "their_changes_from_the_clean_stack": {"Hf231": -0.2, "Hf207": -0.07, "Hf210": -0.04}, "spin_on_the_near_atoms_muB": 0.0, "shift_of_the_oxide's_bands_eV_by_distance_from_that_interface": {"5 Å": -0.19, "8 Å": -0.27, "11 Å": -0.2, "14 Å": -0.13, "17 Å": -0.06}}}, "run_times": ["search of the defect's forms with the learned potential PET-MAD, 3 runs (242 to 244 atoms): 128 to 1,014 s each on 16 vCPUs (AMD EPYC, Intel Xeon).", "relaxation with r²SCAN, 13 runs (243 to 244 atoms): 144 to 1,061 s each on 16 vCPUs (AMD EPYC, Intel Xeon).", "single point with r²SCAN, 9 runs (242 to 244 atoms): 370 to 4,283 s each on 32 vCPUs (AMD EPYC, AMD EPYC 9755).", "relaxation with r²SCAN, 8 runs (242 atoms): 650 to 2,798 s each on 32 vCPUs (AMD EPYC 9755, Intel Xeon).", "relaxations with a learned potential, and not DFT, 3 runs (242 to 244 atoms): 8 to 12 s each on one shared H100.", "single point with HSE06, 4 runs (243 to 244 atoms): 291 to 551 s each on one H200.", "relaxation with HSE06 (243 atoms): 44 s on one H200.", "relaxation with HSE06, 4 runs (242 atoms): 68 to 124 s each on one H100.", "single point with HSE06, 2 runs (242 atoms): 537 to 662 s each on one H100.", "single point with LAK, 5 runs (242 to 244 atoms): 3,878 to 15,042 s each on 32 vCPUs (AMD EPYC, Intel Xeon).", "survey of an interstitial's places with the learned potential PET-MAD, 2 runs (244 atoms): 199 to 217 s each on 16 vCPUs (AMD EPYC).", "single point with PBEsol, 3 runs (243 to 244 atoms): 478 to 949 s each on 32 vCPUs (AMD EPYC)."]}